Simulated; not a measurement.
{"pair": "H–Te", "atomic_numbers": [1, 52], "series": ["Short-range repulsion between H and another atom", "Short-range repulsion between Te and another atom"], "about": "The energy of two neutral atoms as they're pushed together, over that of the separate atoms in the same method. It sets how an ion scatters and slows in plasma etching, sputtering and implantation. Each value is that of the lowest electronic state found with the nuclei at rest. A real collision can be too fast to stay in that state, and can eject electrons, and in a solid the neighbours change the last few eV.", "method": "All-electron calculations in PySCF, spin-unrestricted, with scalar relativity (spin-free X2C), Gaussian nuclei, density fitting and no spin–orbit coupling. The basis is Dyall's uncontracted all-electron triple-zeta one, to which we added even-tempered diffuse functions, and d and f functions in its gaps. It has no counterpoise correction. Of the functionals, r²SCAN is the main one, and only ωB97M-V has a term for dispersion.", "search": "At each distance r²SCAN searched the spins and the numbers of filled σ, π, δ and φ orbitals, in the like double-zeta basis, with real orbitals and the symmetry C2v. It moved one electron at a time, tried the neighbouring distances' configurations and orbitals, and tried opposite spins on the two atoms. The other methods ranked up to twelve of its configurations within 2 eV of its lowest, in that basis. Its own lowest few and each of theirs were then run in the triple-zeta basis, where each method gives its lowest. They all start from r²SCAN's orbitals, so they can miss a state that it puts higher or lacks, as where Hartree–Fock would part the two spins further, or slide into another of the same symmetry. No solution's stability was tested, so one may be a saddle point, and too high. For each free atom, up to eight within 2 eV were run in every method. A d-block atom was also run from every high-spin filling of its s and d orbitals, and of their hybrids. Under about 100 eV, Hartree–Fock then made a like search of its own for the pair, and gives the lower of its two results. MP2 and CCSD(T) weren't run on that search's states.", "correlated_methods": "CCSD(T) is unrestricted MP2 in the triple-zeta basis, plus the difference between CCSD(T) and MP2 in the double-zeta one, without its highest empty orbitals. For the pair it's the lowest over the configurations that are lowest in r²SCAN, ωB97M-V or MP2. A run with an amplitude over 0.6 has broken down, and isn't counted, for the pair or for an atom. CCSD(T) also needs the same Hartree–Fock determinant in both bases. So under 100 eV it isn't given where a jump in the difference between their MP2 correlation energies suggests otherwise, as at about 0.2% of points. MP2 and CCSD(T) correlate the outer 25 of the 53 electrons, and are given only at distances where a gap still lies between those and the rest. In MP2 tests of four heavy pairs that freeze shallow shells, that raised the repulsion by up to 4% at 20 to 110 eV, and by up to 16% at a few eV.", "formulas": "ZBL, Kr–C and Molière aren't calculations of this pair. They're the general screened Coulomb formulas that simulators of sputtering and implantation use, with the last two on Firsov's screening length, as in SDTrimSP's manual (Mutzke et al., report IPP 2019-02).", "numerical_checks": "A sample of 89 pairs was searched again, about twice as widely. Atoms with open d shells are the hardest to search, and there is one such atom in 39 of those pairs, and two in 14. Of the sample's 1845 distances, the second search was over 0.05 eV lower at 5 (at worst by 0.08 eV, for Mg–La at 2.2 Å, or 4% of its energy of 2.11 eV), and the first at 4 (at worst by 0.12 eV, for Br–Zr at 2 Å, or 7.1% of its energy of -1.67 eV). At 24 test geometries of 12 pairs, a much finer grid, exact integrals on the same density, and dropping fewer nearly dependent functions each moved r²SCAN's repulsion by at most 0.004 eV, and at most 0.7%.", "lab_check": "This sort of pair hasn't been checked against measurements, which we have only for pairs of noble gases. Pairs of noble gases missed our check against 26 curves of 14 pairs, which were fitted to the scattering of fast beams between 1954 and 1974, and mostly come from one review (Leonas, Sov. Phys. Usp. 15, 266 (1973)). At the middles of those curves, from 0.4 to 78 eV, r²SCAN's closest approach is off by a mean 5.4% (the mark was 5%, the signed mean is +3.7% and the worst 13%), CCSD(T)'s by 5.4% and the ZBL formula's by 9.7%. In its changes between pairs, of a mean 0.61 Å, r²SCAN is off by 21% (the mark was a third), with the right sign in 219 of the 222 over 0.1 Å.", "free_atoms_in_r²SCAN": {"H": {"spin": 1, "highest_filled_level_eV": -8.03}, "Te": {"spin": 2, "highest_filled_level_eV": -5.5}}, "energies_eV": [{"distance_Å": 0.05, "r²SCAN": 9689.4, "LDA": 9689.0, "PBE0": 9689.1, "ωB97M-V": 9689.3, "Hartree–Fock": 9690.6, "MP2": 9689.3, "CCSD(T)": 9689.3, "ZBL": 10213.6, "Kr–C": 10097.5, "Molière": 9602.4}, {"distance_Å": 0.07, "r²SCAN": 6047.0, "LDA": 6046.2, "PBE0": 6046.6, "ωB97M-V": 6046.8, "Hartree–Fock": 6048.2, "MP2": 6046.8, "CCSD(T)": 6046.8, "ZBL": 6410.9, "Kr–C": 6282.8, "Molière": 5983.4}, {"distance_Å": 0.1, "r²SCAN": 3509.5, "LDA": 3508.7, "PBE0": 3509.1, "ωB97M-V": 3509.3, "Hartree–Fock": 3510.6, "MP2": 3509.1, "CCSD(T)": 3509.1, "ZBL": 3758.7, "Kr–C": 3637.7, "Molière": 3475.6}, {"distance_Å": 0.125, "r²SCAN": 2427.3, "LDA": 2426.7, "PBE0": 2427.1, "ωB97M-V": 2427.1, "Hartree–Fock": 2428.5, "MP2": 2426.9, "CCSD(T)": 2426.9, "ZBL": 2623.1, "Kr–C": 2517.4, "Molière": 2409.7}, {"distance_Å": 0.15, "r²SCAN": 1772.5, "LDA": 1771.8, "PBE0": 1772.3, "ωB97M-V": 1772.3, "Hartree–Fock": 1773.8, "MP2": 1772.1, "CCSD(T)": 1772.2, "ZBL": 1921.1, "Kr–C": 1832.5, "Molière": 1756.8}, {"distance_Å": 0.2, "r²SCAN": 1058.9, "LDA": 1057.9, "PBE0": 1058.7, "ωB97M-V": 1058.8, "Hartree–Fock": 1060.4, "MP2": 1058.7, "CCSD(T)": 1058.7, "ZBL": 1131.0, "Kr–C": 1072.6, "Molière": 1034.1}, {"distance_Å": 0.25, "r²SCAN": 687.8, "LDA": 686.6, "PBE0": 687.6, "ωB97M-V": 687.7, "Hartree–Fock": 689.4, "MP2": 687.7, "CCSD(T)": 687.7, "ZBL": 721.8, "Kr–C": 684.2, "Molière": 668.0}, {"distance_Å": 0.3, "r²SCAN": 463.7, "LDA": 462.6, "PBE0": 463.5, "ωB97M-V": 463.5, "Hartree–Fock": 465.2, "MP2": 463.5, "CCSD(T)": 463.5, "ZBL": 485.9, "Kr–C": 461.5, "Molière": 459.9}, {"distance_Å": 0.35, "r²SCAN": 320.7, "LDA": 319.8, "PBE0": 320.5, "ωB97M-V": 320.5, "Hartree–Fock": 322.1, "MP2": 320.4, "CCSD(T)": 320.4, "ZBL": 340.1, "Kr–C": 323.8, "Molière": 331.4}, {"distance_Å": 0.4, "r²SCAN": 227.6, "LDA": 226.9, "PBE0": 227.5, "ωB97M-V": 227.5, "Hartree–Fock": 228.9, "MP2": 227.3, "CCSD(T)": 227.3, "ZBL": 245.4, "Kr–C": 233.9, "Molière": 246.9}, {"distance_Å": 0.45, "r²SCAN": 165.9, "LDA": 165.2, "PBE0": 165.9, "ωB97M-V": 165.9, "Hartree–Fock": 167.3, "MP2": 165.7, "CCSD(T)": 165.7, "ZBL": 181.4, "Kr–C": 172.9, "Molière": 188.6}, {"distance_Å": 0.5, "r²SCAN": 124.0, "LDA": 123.3, "PBE0": 124.0, "ωB97M-V": 123.9, "Hartree–Fock": 125.4, "MP2": 123.7, "CCSD(T)": 123.7, "ZBL": 136.9, "Kr–C": 130.2, "Molière": 146.9}, {"distance_Å": 0.6, "r²SCAN": 73.25, "LDA": 72.41, "PBE0": 73.24, "ωB97M-V": 73.22, "Hartree–Fock": 74.73, "MP2": 72.97, "CCSD(T)": 73.04, "ZBL": 81.86, "Kr–C": 77.36, "Molière": 92.76}, {"distance_Å": 0.7, "r²SCAN": 44.83, "LDA": 43.98, "PBE0": 44.84, "ωB97M-V": 44.82, "Hartree–Fock": 46.38, "MP2": 44.59, "CCSD(T)": 44.68, "ZBL": 51.48, "Kr–C": 48.22, "Molière": 60.8}, {"distance_Å": 0.8, "r²SCAN": 27.26, "LDA": 26.47, "PBE0": 27.3, "ωB97M-V": 27.25, "Hartree–Fock": 28.75, "MP2": 27.06, "CCSD(T)": 27.13, "ZBL": 33.63, "Kr–C": 31.2, "Molière": 40.85}, {"distance_Å": 0.9, "r²SCAN": 15.93, "LDA": 15.23, "PBE0": 15.98, "ωB97M-V": 15.91, "Hartree–Fock": 17.31, "MP2": 15.77, "CCSD(T)": 15.81, "ZBL": 22.62, "Kr–C": 20.79, "Molière": 27.93}, {"distance_Å": 1.0, "r²SCAN": 8.578, "LDA": 7.953, "PBE0": 8.621, "ωB97M-V": 8.546, "Hartree–Fock": 9.834, "MP2": 8.459, "CCSD(T)": 8.457, "ZBL": 15.57, "Kr–C": 14.18, "Molière": 19.36}, {"distance_Å": 1.1, "r²SCAN": 3.835, "LDA": 3.266, "PBE0": 3.879, "ωB97M-V": 3.8, "Hartree–Fock": 5.002, "MP2": 3.761, "CCSD(T)": 3.727, "ZBL": 10.93, "Kr–C": 9.858, "Molière": 13.56}, {"distance_Å": 1.2, "r²SCAN": 0.826, "LDA": 0.292, "PBE0": 0.871, "ωB97M-V": 0.794, "Hartree–Fock": 1.934, "MP2": 0.801, "CCSD(T)": 0.739, "ZBL": 7.796, "Kr–C": 6.956, "Molière": 9.573}, {"distance_Å": 1.3, "r²SCAN": -1.029, "LDA": -1.546, "PBE0": -0.985, "ωB97M-V": -1.055, "Hartree–Fock": 0.045, "MP2": -1.007, "CCSD(T)": -1.094, "ZBL": 5.64, "Kr–C": 4.969, "Molière": 6.809}, {"distance_Å": 1.4, "r²SCAN": -2.117, "LDA": -2.629, "PBE0": -2.074, "ωB97M-V": -2.134, "Hartree–Fock": -1.057, "MP2": -2.049, "CCSD(T)": -2.159, "ZBL": 4.132, "Kr–C": 3.584, "Molière": 4.872}], "closest_approach": {"about": "The turning point of a head-on collision with that energy in the centre-of-mass frame, by interpolating each method's energies.", "values": [{"energy_eV": 1, "distance_Å": {"r²SCAN": 1.193, "LDA": 1.171, "PBE0": 1.195, "ωB97M-V": 1.191, "Hartree–Fock": 1.243, "MP2": 1.191, "CCSD(T)": 1.189, "ZBL": 1.907, "Kr–C": 1.812, "Molière": 1.892}, "formulas'_errors_in_%_of_r²SCAN's_distance": {"ZBL": 59.9, "Kr–C": 52.0, "Molière": 58.6}, "of_the_methods_but_Hartree–Fock": {"spread_in_%_of_r²SCAN's_distance": 1.9, "against_ZBL": "all stop the atoms closer together"}}, {"energy_eV": 3, "distance_Å": {"r²SCAN": 1.123, "LDA": 1.107, "PBE0": 1.125, "ωB97M-V": 1.122, "Hartree–Fock": 1.16, "MP2": 1.122, "CCSD(T)": 1.12, "ZBL": 1.507, "Kr–C": 1.455, "Molière": 1.548}, "formulas'_errors_in_%_of_r²SCAN's_distance": {"ZBL": 34.1, "Kr–C": 29.6, "Molière": 37.8}, "of_the_methods_but_Hartree–Fock": {"spread_in_%_of_r²SCAN's_distance": 1.6, "against_ZBL": "all stop the atoms closer together"}}, {"energy_eV": 10, "distance_Å": {"r²SCAN": 0.977, "LDA": 0.967, "PBE0": 0.978, "ωB97M-V": 0.976, "Hartree–Fock": 0.997, "MP2": 0.975, "CCSD(T)": 0.975, "ZBL": 1.126, "Kr–C": 1.096, "Molière": 1.187}, "formulas'_errors_in_%_of_r²SCAN's_distance": {"ZBL": 15.2, "Kr–C": 12.2, "Molière": 21.5}, "of_the_methods_but_Hartree–Fock": {"spread_in_%_of_r²SCAN's_distance": 1.1, "against_ZBL": "all stop the atoms closer together"}}, {"energy_eV": 30, "distance_Å": {"r²SCAN": 0.781, "LDA": 0.776, "PBE0": 0.781, "ωB97M-V": 0.781, "Hartree–Fock": 0.791, "MP2": 0.78, "CCSD(T)": 0.78, "ZBL": 0.828, "Kr–C": 0.809, "Molière": 0.881}, "formulas'_errors_in_%_of_r²SCAN's_distance": {"ZBL": 6.0, "Kr–C": 3.6, "Molière": 12.8}, "of_the_methods_but_Hartree–Fock": {"spread_in_%_of_r²SCAN's_distance": 0.7, "against_ZBL": "all stop the atoms closer together"}}, {"energy_eV": 100, "distance_Å": {"r²SCAN": 0.54, "LDA": 0.538, "PBE0": 0.539, "ωB97M-V": 0.539, "Hartree–Fock": 0.542, "MP2": 0.539, "CCSD(T)": 0.539, "ZBL": 0.56, "Kr–C": 0.549, "Molière": 0.583}, "formulas'_errors_in_%_of_r²SCAN's_distance": {"ZBL": 3.7, "Kr–C": 1.8, "Molière": 8.1}, "of_the_methods_but_Hartree–Fock": {"spread_in_%_of_r²SCAN's_distance": 0.3, "against_ZBL": "all stop the atoms closer together"}}, {"energy_eV": 300, "distance_Å": {"r²SCAN": 0.3594, "LDA": 0.3591, "PBE0": 0.3594, "ωB97M-V": 0.3594, "Hartree–Fock": 0.3601, "MP2": 0.3593, "CCSD(T)": 0.3593, "ZBL": 0.3687, "Kr–C": 0.3614, "Molière": 0.3664}, "formulas'_errors_in_%_of_r²SCAN's_distance": {"ZBL": 2.6, "Kr–C": 0.5, "Molière": 1.9}, "of_the_methods_but_Hartree–Fock": {"spread_in_%_of_r²SCAN's_distance": 0.1, "against_ZBL": "all stop the atoms closer together"}}, {"energy_eV": 1000, "distance_Å": {"r²SCAN": 0.2062, "LDA": 0.2061, "PBE0": 0.2062, "ωB97M-V": 0.2062, "Hartree–Fock": 0.2064, "MP2": 0.2062, "CCSD(T)": 0.2062, "ZBL": 0.213, "Kr–C": 0.2073, "Molière": 0.2035}, "formulas'_errors_in_%_of_r²SCAN's_distance": {"ZBL": 3.3, "Kr–C": 0.5, "Molière": -1.3}, "of_the_methods_but_Hartree–Fock": {"spread_in_%_of_r²SCAN's_distance": 0.1, "against_ZBL": "all stop the atoms closer together"}}, {"energy_eV": 3000, "distance_Å": {"r²SCAN": 0.1101, "LDA": 0.1101, "PBE0": 0.1101, "ωB97M-V": 0.1101, "Hartree–Fock": 0.1102, "MP2": 0.1101, "CCSD(T)": 0.1101, "ZBL": 0.1152, "Kr–C": 0.1126, "Molière": 0.1096}, "formulas'_errors_in_%_of_r²SCAN's_distance": {"ZBL": 4.6, "Kr–C": 2.2, "Molière": -0.5}, "of_the_methods_but_Hartree–Fock": {"spread_in_%_of_r²SCAN's_distance": 0.0, "against_ZBL": "all stop the atoms closer together"}}]}, "momentum_transfer_cross_section": {"about": "The classical scattering integral of 1 − cos θ over the impact area, at that energy in the centre-of-mass frame, by our own quadrature. A calculated curve counts only where it's positive, so the pair's attraction is left out. The nuclear stopping is the energy that the moving atom loses to one at rest, integrated over the impact area, and so is that area times half its loss in a head-on collision. It's for the elements' mean masses, and leaves out electronic stopping.", "values": [{"energy_eV": 100, "area_Å²": {"r²SCAN": 1.21, "LDA": 1.2, "PBE0": 1.21, "ωB97M-V": 1.21, "Hartree–Fock": 1.23, "MP2": 1.2, "CCSD(T)": 1.21, "ZBL": 1.29, "Kr–C": 1.24, "Molière": 1.43}, "formulas'_errors_in_%_of_r²SCAN's_area": {"ZBL": 6.4, "Kr–C": 2.3, "Molière": 18.7}, "nuclear_stopping": {"H on Te": {"energy_in_the_laboratory_eV": 101, "eV_Å²": {"r²SCAN": 1.89, "ZBL": 2.02}}, "Te on H": {"energy_in_the_laboratory_eV": 12759, "eV_Å²": {"r²SCAN": 240.0, "ZBL": 255.0}}}}, {"energy_eV": 300, "area_Å²": {"r²SCAN": 0.56, "LDA": 0.558, "PBE0": 0.56, "ωB97M-V": 0.56, "Hartree–Fock": 0.563, "MP2": 0.559, "CCSD(T)": 0.559, "ZBL": 0.59, "Kr–C": 0.569, "Molière": 0.614}, "formulas'_errors_in_%_of_r²SCAN's_area": {"ZBL": 5.5, "Kr–C": 1.6, "Molière": 9.7}, "nuclear_stopping": {"H on Te": {"energy_in_the_laboratory_eV": 302, "eV_Å²": {"r²SCAN": 2.63, "ZBL": 2.78}}, "Te on H": {"energy_in_the_laboratory_eV": 38276, "eV_Å²": {"r²SCAN": 333.0, "ZBL": 351.0}}}}, {"energy_eV": 1000, "area_Å²": {"r²SCAN": 0.207, "LDA": 0.207, "PBE0": 0.207, "ωB97M-V": 0.207, "Hartree–Fock": 0.208, "MP2": 0.207, "CCSD(T)": 0.207, "ZBL": 0.217, "Kr–C": 0.207, "Molière": 0.205}, "formulas'_errors_in_%_of_r²SCAN's_area": {"ZBL": 4.6, "Kr–C": -0.3, "Molière": -0.9}, "nuclear_stopping": {"H on Te": {"energy_in_the_laboratory_eV": 1008, "eV_Å²": {"r²SCAN": 3.25, "ZBL": 3.4}}, "Te on H": {"energy_in_the_laboratory_eV": 127587, "eV_Å²": {"r²SCAN": 411.0, "ZBL": 430.0}}}}, {"energy_eV": 3000, "area_Å²": {"r²SCAN": 0.0668, "LDA": 0.0667, "PBE0": 0.0668, "ωB97M-V": 0.0668, "Hartree–Fock": 0.0668, "MP2": 0.0668, "CCSD(T)": 0.0668, "ZBL": 0.0721, "Kr–C": 0.0685, "Molière": 0.0658}, "formulas'_errors_in_%_of_r²SCAN's_area": {"ZBL": 8.0, "Kr–C": 2.6, "Molière": -1.5}, "nuclear_stopping": {"H on Te": {"energy_in_the_laboratory_eV": 3024, "eV_Å²": {"r²SCAN": 3.14, "ZBL": 3.39}}, "Te on H": {"energy_in_the_laboratory_eV": 382762, "eV_Å²": {"r²SCAN": 398.0, "ZBL": 429.0}}}}]}, "electronic_states": {"about": "In r²SCAN. The screening is the energy as a share of the bare nuclei's repulsion. The spin is the excess of electrons with one spin over those with the other, or 2S. Where S² is well over S(S + 1), the determinant mixes several spin states, and its spin needn't be the true ground state's. Other methods' spins are given where their lowest configuration's differs. A dipole is positive if the second atom's end is. The next configuration's energy is over the lowest's, and is given only where one that was run lies within 1 eV. It has to differ in its numbers of σ, π, δ or φ electrons, or of doubly filled orbitals.", "values": [{"distance_Å": 0.05, "screening": 0.647, "electrons": "22 σ, 23 π, 8 δ", "spin": 1, "S²": 0.76, "highest_filled_level_eV": -6.91, "dipole_D": -0.17, "next_configuration_eV": 0.2, "starts_tried": 5}, {"distance_Å": 0.07, "screening": 0.565, "electrons": "22 σ, 23 π, 8 δ", "spin": 1, "S²": 0.76, "highest_filled_level_eV": -6.89, "dipole_D": -0.11, "next_configuration_eV": 0.25, "starts_tried": 6}, {"distance_Å": 0.1, "screening": 0.469, "electrons": "22 σ, 23 π, 8 δ", "spin": 1, "S²": 0.76, "highest_filled_level_eV": -6.84, "dipole_D": -0.11, "next_configuration_eV": 0.38, "starts_tried": 6}, {"distance_Å": 0.125, "screening": 0.405, "electrons": "22 σ, 23 π, 8 δ", "spin": 1, "S²": 0.76, "highest_filled_level_eV": -6.82, "dipole_D": -0.12, "next_configuration_eV": 0.43, "starts_tried": 6}, {"distance_Å": 0.15, "screening": 0.355, "electrons": "22 σ, 23 π, 8 δ", "spin": 1, "S²": 0.76, "highest_filled_level_eV": -6.81, "dipole_D": -0.13, "next_configuration_eV": 0.43, "starts_tried": 6}, {"distance_Å": 0.2, "screening": 0.283, "electrons": "22 σ, 23 π, 8 δ", "spin": 1, "S²": 0.76, "highest_filled_level_eV": -6.77, "dipole_D": -0.12, "next_configuration_eV": 0.53, "starts_tried": 6}, {"distance_Å": 0.25, "screening": 0.23, "electrons": "22 σ, 23 π, 8 δ", "spin": 1, "S²": 0.76, "highest_filled_level_eV": -6.67, "dipole_D": -0.13, "next_configuration_eV": 0.79, "starts_tried": 6}, {"distance_Å": 0.3, "screening": 0.186, "electrons": "22 σ, 23 π, 8 δ", "spin": 1, "S²": 0.76, "highest_filled_level_eV": -6.59, "dipole_D": -0.14, "next_configuration_eV": 0.99, "starts_tried": 6}, {"distance_Å": 0.35, "screening": 0.15, "electrons": "22 σ, 23 π, 8 δ", "spin": 1, "S²": 0.76, "highest_filled_level_eV": -6.57, "dipole_D": -0.16, "starts_tried": 6}, {"distance_Å": 0.4, "screening": 0.122, "electrons": "22 σ, 23 π, 8 δ", "spin": 1, "S²": 0.76, "highest_filled_level_eV": -6.57, "dipole_D": -0.2, "starts_tried": 6}, {"distance_Å": 0.45, "screening": 0.0997, "electrons": "22 σ, 23 π, 8 δ", "spin": 1, "S²": 0.76, "highest_filled_level_eV": -6.57, "dipole_D": -0.28, "starts_tried": 6}, {"distance_Å": 0.5, "screening": 0.0828, "electrons": "22 σ, 23 π, 8 δ", "spin": 1, "S²": 0.76, "highest_filled_level_eV": -6.54, "dipole_D": -0.39, "starts_tried": 6}, {"distance_Å": 0.6, "screening": 0.0587, "electrons": "22 σ, 23 π, 8 δ", "spin": 1, "S²": 0.76, "highest_filled_level_eV": -6.4, "dipole_D": -0.67, "starts_tried": 6}, {"distance_Å": 0.7, "screening": 0.0419, "electrons": "22 σ, 23 π, 8 δ", "spin": 1, "S²": 0.76, "highest_filled_level_eV": -6.2, "dipole_D": -0.88, "starts_tried": 6}, {"distance_Å": 0.8, "screening": 0.0291, "electrons": "22 σ, 23 π, 8 δ", "spin": 1, "S²": 0.76, "highest_filled_level_eV": -6.03, "dipole_D": -0.96, "starts_tried": 6}, {"distance_Å": 0.9, "screening": 0.0192, "electrons": "22 σ, 23 π, 8 δ", "spin": 1, "S²": 0.76, "highest_filled_level_eV": -5.9, "dipole_D": -0.92, "starts_tried": 6}, {"distance_Å": 1.0, "screening": 0.0115, "electrons": "22 σ, 23 π, 8 δ", "spin": 1, "S²": 0.76, "highest_filled_level_eV": -5.81, "dipole_D": -0.84, "starts_tried": 5}, {"distance_Å": 1.1, "screening": 0.00563, "electrons": "22 σ, 23 π, 8 δ", "spin": 1, "S²": 0.76, "highest_filled_level_eV": -5.75, "dipole_D": -0.73, "starts_tried": 5}, {"distance_Å": 1.2, "screening": 0.00132, "electrons": "22 σ, 23 π, 8 δ", "spin": 1, "S²": 0.76, "highest_filled_level_eV": -5.71, "dipole_D": -0.62, "starts_tried": 5}, {"distance_Å": 1.3, "screening": -0.00179, "electrons": "22 σ, 23 π, 8 δ", "spin": 1, "S²": 0.76, "highest_filled_level_eV": -5.68, "dipole_D": -0.51, "starts_tried": 6}, {"distance_Å": 1.4, "screening": -0.00396, "electrons": "22 σ, 23 π, 8 δ", "spin": 1, "S²": 0.76, "highest_filled_level_eV": -5.66, "dipole_D": -0.41, "starts_tried": 5}]}, "convergence_with_the_basis": [{"distance_Å": 0.1, "r²SCAN_eV": {"double_zeta": 3510.9, "triple_zeta": 3509.5, "quadruple_zeta": 3509.3}, "triple_over_quadruple_in_%": 0.0}, {"distance_Å": 0.35, "r²SCAN_eV": {"double_zeta": 321.1, "triple_zeta": 320.7, "quadruple_zeta": 320.4}, "triple_over_quadruple_in_%": 0.1}, {"distance_Å": 0.8, "r²SCAN_eV": {"double_zeta": 27.42, "triple_zeta": 27.26, "quadruple_zeta": 27.19}, "triple_over_quadruple_in_%": 0.2}, {"distance_Å": 1.1, "r²SCAN_eV": {"double_zeta": 3.925, "triple_zeta": 3.835, "quadruple_zeta": 3.822}, "triple_over_quadruple_in_%": 0.3}], "against_VASP": {"about": "How close VASP's PAW files can come. These are other runs than those above: r²SCAN without spin and with Fermi smearing of 0.3 eV, for the pair and its atoms, so that both codes treat spin and occupations alike. The values are free energies. VASP had its PBE-made files, a cubic box of 11 Å and the stated cutoff. Its error is against PySCF with all electrons, and includes those of its frozen cores, its overlapping spheres, its cutoff and its box, and that of PySCF's basis. The box's reached 3.5% in tests with Cs, at 3 eV. VASP's error is given as a percentage only where the all-electron repulsion is over 3 eV. A null is a run that didn't converge or finish, as VASP's may not where its spheres overlap far.", "values": [{"distance_Å": 0.4, "all_electrons_eV": 226.5, "VASP_eV": {"H and Te at 400 eV": 119.1, "H_h_GW and Te_sv_GW at 900 eV": 268.2}, "error_in_%": {"H and Te at 400 eV": -47.4, "H_h_GW and Te_sv_GW at 900 eV": 18.4}}, {"distance_Å": 0.45, "all_electrons_eV": 164.9, "VASP_eV": {"H and Te at 400 eV": 96.5, "H_h_GW and Te_sv_GW at 900 eV": 198.0}, "error_in_%": {"H and Te at 400 eV": -41.5, "H_h_GW and Te_sv_GW at 900 eV": 20.1}}, {"distance_Å": 0.5, "all_electrons_eV": 122.9, "VASP_eV": {"H and Te at 400 eV": 78.63, "H_h_GW and Te_sv_GW at 900 eV": 147.2}, "error_in_%": {"H and Te at 400 eV": -36.0, "H_h_GW and Te_sv_GW at 900 eV": 19.7}}, {"distance_Å": 0.6, "all_electrons_eV": 72.16, "VASP_eV": {"H and Te at 400 eV": 52.36, "H_h_GW and Te_sv_GW at 900 eV": 82.76}, "error_in_%": {"H and Te at 400 eV": -27.4, "H_h_GW and Te_sv_GW at 900 eV": 14.7}}, {"distance_Å": 0.7, "all_electrons_eV": 43.74, "VASP_eV": {"H and Te at 400 eV": 34.42, "H_h_GW and Te_sv_GW at 900 eV": 47.44}, "error_in_%": {"H and Te at 400 eV": -21.3, "H_h_GW and Te_sv_GW at 900 eV": 8.5}}, {"distance_Å": 0.8, "all_electrons_eV": 26.17, "VASP_eV": {"H and Te at 400 eV": 21.87, "H_h_GW and Te_sv_GW at 900 eV": 27.22}, "error_in_%": {"H and Te at 400 eV": -16.5, "H_h_GW and Te_sv_GW at 900 eV": 4.0}}, {"distance_Å": 0.9, "all_electrons_eV": 14.85, "VASP_eV": {"H and Te at 400 eV": 13.04, "H_h_GW and Te_sv_GW at 900 eV": 15.06}, "error_in_%": {"H and Te at 400 eV": -12.2, "H_h_GW and Te_sv_GW at 900 eV": 1.4}}, {"distance_Å": 1.0, "all_electrons_eV": 7.49, "VASP_eV": {"H and Te at 400 eV": 6.874, "H_h_GW and Te_sv_GW at 900 eV": 7.515}, "error_in_%": {"H and Te at 400 eV": -8.2, "H_h_GW and Te_sv_GW at 900 eV": 0.3}}, {"distance_Å": 1.1, "all_electrons_eV": 2.744, "VASP_eV": {"H and Te at 400 eV": 2.622, "H_h_GW and Te_sv_GW at 900 eV": 2.748}}, {"distance_Å": 1.2, "all_electrons_eV": -0.266, "VASP_eV": {"H and Te at 400 eV": -0.233, "H_h_GW and Te_sv_GW at 900 eV": -0.263}}, {"distance_Å": 1.3, "all_electrons_eV": -2.123, "VASP_eV": {"H and Te at 400 eV": -2.073, "H_h_GW and Te_sv_GW at 900 eV": -2.119}}, {"distance_Å": 1.4, "all_electrons_eV": -3.212, "VASP_eV": {"H and Te at 400 eV": -3.182, "H_h_GW and Te_sv_GW at 900 eV": -3.209}}, {"distance_Å": 1.5, "all_electrons_eV": -3.792, "VASP_eV": {"H and Te at 400 eV": -3.779, "H_h_GW and Te_sv_GW at 900 eV": -3.788}}]}, "run_times": ["a free atom's levels in PySCF, in r²SCAN and then Hartree–Fock, to choose its frozen core, 2 runs (1 atoms): 2 to 5 s each on 16 vCPUs (AMD EPYC).", "all-electron runs of a free atom in PySCF: a search of its configurations in r²SCAN, and then LDA, PBE0, ωB97M-V, Hartree–Fock, MP2 and CCSD(T), 2 runs (1 atoms): 9 to 182 s each on 16 vCPUs (AMD EPYC).", "all-electron runs of the pair at each distance in PySCF: a search of its configurations in r²SCAN, and then LDA, PBE0, ωB97M-V, Hartree–Fock, MP2 and CCSD(T) (2 atoms): 449 s on 32 vCPUs (Intel Xeon).", "a search of the pair's configurations, in all-electron Hartree–Fock in PySCF (2 atoms): 98 s on 16 vCPUs (Intel Xeon).", "all-electron r²SCAN single points without spin in PySCF, of the pair and its atoms (2 atoms): 28 s on 16 vCPUs (AMD EPYC)."]}